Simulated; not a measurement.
{"material": "amorphous Lu₀.₉Al₀.₁O₁.₅ on GaP", "family": "amorphous insulators on silicon, germanium and other cubic channels", "design": {"channel": "GaP", "host": "Lu", "guest": "Al", "share": 0.1, "nitrogen": 0}, "what": "one cell of amorphous Lu₀.₉Al₀.₁O₁.₅", "formula": "Al4Lu36O60", "method": "Quenched from the melt with the learned potential PET-MAD, which also gave the vibrations, and relaxed with its cell in r²SCAN (our DFT code). The gap with vibrations is from one snapshot, so its difference from the gap at rest is noisy. A gap is at Γ. It passes over one filled level for every 20 anions, and up to as many empty ones that are spread over fewer than ten atoms. The optical permittivity is from r²SCAN in VASP.", "check_against_measurements": {"summary": "This method failed its check, against internal photoemission from one group on 12 channels and photoemission from seven groups on silicon. Between channels, a change in the insulator's conduction edge over the channel's valence edge was 0.68 eV off (root mean square), where 0.5 was allowed and predicting no change gives 0.70. A change of insulator was 0.69 eV off for electrons, against 0.64, and 0.87 for holes, against 0.92. Without silica, both were about twice as far off as predicting no change. Against internal photoemission, the conduction edges of insulators other than silica lay 0.5 eV too low on silicon, on average, and 0.5 eV too high on germanium. Barriers for holes were 0.7 eV too high on average, and Al₂O₃'s and HfO₂'s on silicon 0.9 to 2.3 eV too high. Nine of the alloy channels weren't compared, SiGe among them. The channel's gap, which the barrier for electrons subtracts, is unchecked, as are the density, the permittivity and the bonds.", "properties": {}}, "caveats": ["By our own rule, a cell is partly crystallised if its cations' strongest Bragg peak is over half a perfect crystal's. Glassy ones have 0.15 to 0.4 of it, and some lie between.", "The hybrid's gaps of these glasses can miss those of real films by about 2 eV either way. Silica's is 9.9 eV against a measured 8.9 (Afanas'ev and Stesmans, 2000)."], "quench_ps": 14.4, "partly_crystallised": false, "density_g_cm3": 8.916, "optical_permittivity_zz": 3.606, "gap_ev": {"r2scan": 3.98, "hse06": 5.096, "dielectric_dependent_pbe0": 6.085, "dielectric_dependent_pbe0_with_vibrations": 5.856}, "cations": {"Al": {"anions_around": 4.0, "median_bond_angstrom": 1.791}, "Lu": {"anions_around": 6.25, "median_bond_angstrom": 2.226}}, "largest_force_left_ev_angstrom": 0.061, "structure_from_learned_potential": {"lattice_angstrom": [[11.102, 0.0, 0.0], [0.0, 11.102, 0.0], [0.0, 0.0, 11.102]], "sites_fractional": [["O", 0.8849, 0.9127, 0.4824], ["Lu", 0.708, 0.1827, 0.4146], ["Lu", 0.9863, 0.7695, 0.7937], ["O", 0.7249, 0.3672, 0.0963], ["Lu", 0.2786, 0.7325, 0.9725], ["O", 0.3229, 0.3047, 0.4861], ["Lu", 0.5634, 0.6629, 0.4021], ["Lu", 0.3803, 0.224, 0.3185], ["O", 0.889, 0.8008, 0.9632], ["Lu", 0.1622, 0.7663, 0.5261], ["Lu", 0.6656, 0.0552, 0.7105], ["O", 0.9912, 0.6836, 0.588], ["O", 0.9601, 0.4272, 0.5859], ["O", 0.3502, 0.8752, 0.8358], ["O", 0.5513, 0.0904, 0.5533], ["Lu", 0.8802, 0.2869, 0.1746], ["O", 0.7961, 0.3659, 0.3406], ["O", 0.9636, 0.5591, 0.0833], ["Lu", 0.3103, 0.5079, 0.4349], ["O", 0.7159, 0.608, 0.9849], ["O", 0.4729, 0.3819, 0.9928], ["Lu", 0.5141, 0.9466, 0.4298], ["O", 0.2327, 0.6825, 0.37], ["O", 0.3145, 0.2689, 0.1488], ["O", 0.1381, 0.9055, 0.4079], ["O", 0.4221, 0.4111, 0.7243], ["O", 0.9016, 0.4031, 0.8608], ["O", 0.2118, 0.4534, 0.281], ["O", 0.8575, 0.1341, 0.2883], ["Lu", 0.8292, 0.6847, 0.1454], ["Lu", 0.9742, 0.9862, 0.3309], ["Lu", 0.7146, 0.785, 0.8805], ["O", 0.3502, 0.04, 0.3599], ["O", 0.4612, 0.5078, 0.305], ["O", 0.4769, 0.7994, 0.2931], ["O", 0.6459, 0.0205, 0.3241], ["Lu", 0.1378, 0.2804, 0.6191], ["O", 0.9482, 0.6376, 0.3138], ["Lu", 0.5922, 0.5138, 0.649], ["Lu", 0.3501, 0.4612, 0.1426], ["O", 0.0766, 0.5939, 0.8012], ["O", 0.1566, 0.7733, 0.1383], ["O", 0.5811, 0.1009, 0.0539], ["Lu", 0.2662, 0.8697, 0.2627], ["Al", 0.7961, 0.5245, 0.8719], ["O", 0.3388, 0.8635, 0.559], ["Lu", 0.7959, 0.7756, 0.5783], ["Lu", 0.8609, 0.5214, 0.4267], ["Lu", 0.6509, 0.2508, 0.9622], ["O", 0.3815, 0.8749, 0.086], ["Lu", 0.0287, 0.8972, 0.0565], ["Lu", 0.0683, 0.4673, 0.9522], ["O", 0.6069, 0.8161, 0.5378], ["Lu", 0.2394, 0.0302, 0.5214], ["O", 0.4502, 0.6022, 0.5489], ["O", 0.7017, 0.6072, 0.2748], ["Lu", 0.9403, 0.197, 0.9071], ["Lu", 0.2019, 0.9939, 0.8168], ["O", 0.1951, 0.5156, 0.6074], ["O", 0.0642, 0.0577, 0.9448], ["O", 0.8841, 0.8835, 0.1929], ["O", 0.35, 0.6258, 0.8168], ["Lu", 0.1772, 0.1561, 0.0824], ["Lu", 0.4676, 0.992, 0.9492], ["O", 0.6404, 0.3368, 0.5807], ["O", 0.1045, 0.9164, 0.6647], ["Al", 0.286, 0.5009, 0.7442], ["O", 0.8262, 0.9018, 0.7271], ["Lu", 0.9506, 0.0357, 0.6162], ["Lu", 0.8156, 0.313, 0.6841], ["Lu", 0.366, 0.2738, 0.8731], ["Al", 0.5036, 0.7824, 0.1356], ["Lu", 0.5328, 0.5511, 0.9201], ["Lu", 0.726, 0.0105, 0.1541], ["O", 0.583, 0.9138, 0.8092], ["O", 0.2177, 0.5514, 0.0436], ["O", 0.1288, 0.8309, 0.9033], ["O", 0.2748, 0.1486, 0.6816], ["Lu", 0.4535, 0.7842, 0.6994], ["O", 0.7175, 0.5972, 0.5237], ["O", 0.9983, 0.2023, 0.7227], ["Lu", 0.1086, 0.6043, 0.2186], ["O", 0.3057, 0.1071, 0.9452], ["O", 0.0406, 0.2908, 0.0535], ["O", 0.6379, 0.8395, 0.0715], ["O", 0.8289, 0.6474, 0.7715], ["Al", 0.0388, 0.5473, 0.655], ["O", 0.7647, 0.1821, 0.8182], ["O", 0.4535, 0.6441, 0.0701], ["O", 0.6741, 0.4347, 0.8152], ["O", 0.1254, 0.0139, 0.1929], ["Lu", 0.6346, 0.4261, 0.2477], ["O", 0.2058, 0.3779, 0.8161], ["O", 0.5872, 0.6676, 0.7753], ["Lu", 0.4658, 0.2491, 0.6152], ["O", 0.5173, 0.1752, 0.8022], ["O", 0.079, 0.1355, 0.4996], ["O", 0.5583, 0.2665, 0.3237], ["O", 0.8212, 0.1508, 0.0496], ["O", 0.7968, 0.1459, 0.5827]]}, "structure_after_r2scan": {"lattice_angstrom": [[11.128, -0.106, 0.004], [-0.106, 11.012, 0.086], [0.004, 0.086, 11.198]], "sites_fractional": [["O", 0.8836, 0.9122, 0.4823], ["Lu", 0.7144, 0.1849, 0.4134], ["Lu", 0.988, 0.7711, 0.7939], ["O", 0.7215, 0.3681, 0.0981], ["Lu", 0.281, 0.7346, 0.9722], ["O", 0.3198, 0.3031, 0.4877], ["Lu", 0.5642, 0.6631, 0.4012], ["Lu", 0.3801, 0.226, 0.3214], ["O", 0.891, 0.8, 0.9631], ["Lu", 0.1608, 0.7623, 0.5248], ["Lu", 0.6632, 0.0559, 0.7108], ["O", 0.986, 0.6778, 0.5802], ["O", 0.9605, 0.4234, 0.5871], ["O", 0.3489, 0.8787, 0.8331], ["O", 0.5469, 0.088, 0.5562], ["Lu", 0.882, 0.2949, 0.1713], ["O", 0.7973, 0.3695, 0.3403], ["O", 0.9616, 0.5526, 0.0839], ["Lu", 0.3094, 0.5076, 0.4329], ["O", 0.716, 0.6066, 0.9836], ["O", 0.4706, 0.3813, 0.9925], ["Lu", 0.5153, 0.9479, 0.4291], ["O", 0.2319, 0.6826, 0.3688], ["O", 0.3157, 0.268, 0.1524], ["O", 0.1384, 0.9049, 0.4082], ["O", 0.4209, 0.4114, 0.7222], ["O", 0.9005, 0.4022, 0.8611], ["O", 0.2108, 0.4516, 0.28], ["O", 0.8634, 0.1387, 0.2879], ["Lu", 0.8279, 0.6846, 0.144], ["Lu", 0.9753, 0.9867, 0.3309], ["Lu", 0.7166, 0.787, 0.8812], ["O", 0.3516, 0.0397, 0.362], ["O", 0.4591, 0.5061, 0.3034], ["O", 0.4776, 0.8004, 0.2918], ["O", 0.6492, 0.023, 0.3243], ["Lu", 0.137, 0.2794, 0.6186], ["O", 0.9474, 0.6368, 0.3082], ["Lu", 0.5916, 0.5145, 0.6495], ["Lu", 0.3501, 0.4624, 0.1416], ["O", 0.0752, 0.5951, 0.7966], ["O", 0.1604, 0.7723, 0.1379], ["O", 0.5827, 0.0984, 0.0538], ["Lu", 0.2677, 0.8678, 0.264], ["Al", 0.7954, 0.5236, 0.8721], ["O", 0.3355, 0.8606, 0.5604], ["Lu", 0.7921, 0.7754, 0.5823], ["Lu", 0.8638, 0.5246, 0.4301], ["Lu", 0.6517, 0.252, 0.9623], ["O", 0.3861, 0.8742, 0.0836], ["Lu", 0.0314, 0.8951, 0.0576], ["Lu", 0.0689, 0.4692, 0.9502], ["O", 0.6044, 0.816, 0.5381], ["Lu", 0.24, 0.0295, 0.5224], ["O", 0.4506, 0.5971, 0.545], ["O", 0.6986, 0.6106, 0.2732], ["Lu", 0.9405, 0.1962, 0.9071], ["Lu", 0.2004, 0.9959, 0.8162], ["O", 0.1949, 0.5186, 0.6066], ["O", 0.0642, 0.0573, 0.9461], ["O", 0.8851, 0.8844, 0.1923], ["O", 0.3512, 0.6268, 0.8161], ["Lu", 0.1774, 0.1574, 0.0827], ["Lu", 0.4664, 0.9969, 0.9454], ["O", 0.6414, 0.3369, 0.5861], ["O", 0.1007, 0.9133, 0.6666], ["Al", 0.2874, 0.5023, 0.7415], ["O", 0.8246, 0.902, 0.7281], ["Lu", 0.9488, 0.035, 0.6166], ["Lu", 0.8132, 0.3136, 0.6856], ["Lu", 0.3656, 0.2762, 0.8712], ["Al", 0.5065, 0.7824, 0.1357], ["Lu", 0.5333, 0.5518, 0.9207], ["Lu", 0.7273, 0.0109, 0.1547], ["O", 0.5826, 0.9125, 0.8119], ["O", 0.2172, 0.5522, 0.0428], ["O", 0.1294, 0.8292, 0.9052], ["O", 0.2725, 0.1477, 0.6827], ["Lu", 0.4529, 0.7858, 0.7008], ["O", 0.7173, 0.5976, 0.5213], ["O", 0.998, 0.1986, 0.7232], ["Lu", 0.1077, 0.6012, 0.2164], ["O", 0.3042, 0.1082, 0.947], ["O", 0.0428, 0.2923, 0.0503], ["O", 0.6452, 0.8358, 0.0752], ["O", 0.829, 0.6478, 0.7723], ["Al", 0.0381, 0.5462, 0.6533], ["O", 0.7634, 0.1795, 0.8199], ["O", 0.4559, 0.6435, 0.0698], ["O", 0.6728, 0.4327, 0.8169], ["O", 0.1283, 0.0129, 0.194], ["Lu", 0.6349, 0.4269, 0.2485], ["O", 0.205, 0.3795, 0.816], ["O", 0.5888, 0.6682, 0.7726], ["Lu", 0.4649, 0.2479, 0.6144], ["O", 0.5145, 0.1733, 0.8032], ["O", 0.0796, 0.1344, 0.5007], ["O", 0.5585, 0.2683, 0.3341], ["O", 0.8206, 0.1562, 0.0508], ["O", 0.7955, 0.1461, 0.5833]]}, "run_times": ["r²SCAN and HSE06 on the channel's crystal in our DFT code (8 atoms): 15 s on 16 vCPUs (AMD EPYC).", "melt, quench and vibrations of the glass with PET-MAD, 6 runs (100 atoms): 1,459 to 2,030 s each on 4 vCPUs (AMD EPYC, Intel Xeon).", "r²SCAN relaxation of the glass in our DFT code, 6 runs (100 atoms): 178 to 624 s each on 16 vCPUs (AMD EPYC, Intel Xeon).", "levels of the glass in our DFT code, once with HSE06 and twice with dielectric-dependent PBE0, 6 runs (100 atoms): 453 to 827 s each on 16 vCPUs (AMD EPYC, Intel Xeon).", "melt and quench of the insulator on the channel with PET-MAD, 10 runs (220 atoms): 677 to 1,339 s each on 16 vCPUs (AMD EPYC, Intel Xeon).", "r²SCAN relaxation of the stack in our DFT code, 10 runs (220 atoms): 313 to 655 s each on 16 vCPUs (AMD EPYC, Intel Xeon)."]}